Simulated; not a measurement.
{"formula": "Fe2CrO5", "space_group": "C2/c", "property": "electric field gradients and quadrupole couplings", "method": {"name": "r²SCAN+U (U = 2.5 eV on Fe and 1 eV on Cr)", "program": "dft", "known_error": "In our tests on 74 crystals, none a known magnet or with a U, 83 quadrupole couplings lay typically 10% from the measured ones, but small ones can be far off, and in four salts with nearly degenerate d orbitals Fe's Mössbauer splittings were mostly 1.6 to 3 times too large."}, "notes": ["The gradients are for atoms at rest. Vzz is the tensor's principal value of largest size. A coupling is the size of eQVzz/h, for the isotope's tabulated quadrupole moment Q (Stone, IAEA, INDC(NDS)-0833, 2021). A site's number counts its element's sites in the structure's order.", "The remaining notes are on the crystal's structure and ground state.", "In our tests on oxides, the gap in r²SCAN with a U missed measured ones by 0.5 eV on average, and was about as often too wide as too narrow.", "r²SCAN+U can choose the wrong magnetic order, or give one to a crystal that really has none."], "caution": "Some of these results are doubtful; see the notes after them.", "values": {"sites": {"Fe": {"Vzz_1e21_V_per_m2": -3.32, "asymmetry": 0.98}, "Cr": {"Vzz_1e21_V_per_m2": -7.77, "asymmetry": 0.88, "isotope": "53Cr", "quadrupole_coupling_size_MHz": 28.2, "highest_NQR_line_MHz": 15.8}, "O1": {"Vzz_1e21_V_per_m2": 3.29, "asymmetry": 0.96, "Vzz_axis": "at 21° to its shortest bond (to Cr)", "isotope": "17O", "quadrupole_coupling_size_MHz": 2.04, "highest_NQR_line_MHz": 0.543}, "O2": {"Vzz_1e21_V_per_m2": -4.39, "asymmetry": 0.67, "isotope": "17O", "quadrupole_coupling_size_MHz": 2.72, "highest_NQR_line_MHz": 0.76}, "O3": {"Vzz_1e21_V_per_m2": -3.04, "asymmetry": 0.76, "isotope": "17O", "quadrupole_coupling_size_MHz": 1.88, "highest_NQR_line_MHz": 0.517}}}, "structure": {"cell": {"a": 10.063, "b": 5.015, "c": 6.918, "beta": 111.61}, "sites": [["Fe", "8f", 0.1343, 0.4916, 0.2289], ["Cr", "4a", 0, 0, 0], ["O", "4e", 0, 0.8217, 0.25], ["O", "8f", 0.0833, 0.3359, 0.4531], ["O", "8f", 0.18, 0.1445, 0.145]], "relaxed_in": "r²SCAN+U (U = 2.5 eV on Fe and 1 eV on Cr)", "starting_structure": "a calculated one from the Alexandria database"}, "ground_state": {"method": "r²SCAN+U", "program": "dft", "energy_above_hull_meV_per_atom": 60, "magnetic_order": "antiferromagnetic"}, "notes_on_the_results": {"notes": ["By Löwdin's projections, O1's p orbital along the axis of Vzz holds 1.62 electrons, and the two across it 1.71 each on average; O2's p orbital along the axis of Vzz holds 1.77 electrons, and the two across it 1.68 each on average; O3's p orbital along the axis of Vzz holds 1.72 electrons, and the two across it 1.67 each on average. These counts move charge from anions to cations, so they compare only between sites with like neighbours, and to about 0.03 electron. In our tests an imbalance of under 0.2 electron followed the gradient poorly.", "The gradients are those of the magnetic state, whose order, uneven filling of the orbitals or slight distortion can give a site a gradient or an asymmetry that the structure's symmetry forbids. Where it makes a site's atoms differ, the largest is given. Vzz runs from ±2.57 to 3.04 at O3. An NQR line leaves out the hyperfine field of that order, which would split it.", "Where the asymmetry is near 1, Vzz's sign and axis say little.", "The remaining notes are on the crystal's structure and ground state.", "Learned potentials relaxed some other structures of this formula and put them higher, and DFT didn't calculate them, so one may still be lower.", "In its magnetic order, a distortion shifts atoms by up to 0.03 Å, which is averaged out in the structure that is given.", "The electrons with a U may settle in several states, and this is the lowest that a search found in this cell."]}, "run_times": {"this_property": ["r²SCAN+U single point with electric field gradients (32 atoms, 120 k-points, spin-polarised): 1.7 min on 16 vCPUs (AMD EPYC).", "r²SCAN+U single point (32 atoms, 120 k-points, spin-polarised): 2.3 min on 16 vCPUs (AMD EPYC).", "Together these used 63 vCPU-minutes."]}}